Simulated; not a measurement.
{"formula": "C10H6Cl2N2O2", "space_group": "P2_1/c", "property": "spin–orbit splittings at the band edges", "method": {"name": "r²SCAN with spin–orbit coupling", "program": "dft", "known_error": "In our tests on 11 semiconductors with no atom heavier than tellurium, r²SCAN's split-off energies were typically 5% under the measured ones (in Carrier and Wei, arXiv:cond-mat/0403409), while its gaps are usually too narrow, and its spin splittings have had only one test against measurement (Sakano et al., arXiv:1205.3005)."}, "notes": ["The bands, and so the gap, were made self-consistent with spin–orbit coupling, with no atom moved.", "The crystal has an inversion, which with time reversal keeps every level twofold, so no band's spins are split.", "Coordinates of k are in the reciprocal axes of the conventional cell.", "The remaining notes are on the crystal's structure and ground state.", "In a crystal of molecules, the gap in r²SCAN+rVV10 was typically 35 to 45% narrower than by G₀W₀ in our tests."], "structure": {"cell": {"a": 7.307, "b": 4.299, "c": 17.204, "beta": 113.64}, "sites": [["C", "4e", 0.0141, 0.098, 0.078], ["C", "4e", 0.1381, 0.7, 0.4986], ["C", "4e", 0.1602, 0.6119, 0.5789], ["C", "4e", 0.1699, 0.5873, 0.8908], ["C", "4e", 0.2682, 0.108, 0.3487], ["H", "4e", 0.1598, 0.2138, 0.2911], ["H", "4e", 0.2766, 0.6966, 0.6367], ["H", "4e", 0.3651, 0.2194, 0.8918], ["O", "4e", 0.2565, 0.5989, 0.9775], ["N", "4e", 0.0127, 0.7413, 0.3552], ["Cl", "4e", 0.4255, 0.6326, 0.8142]], "relaxed_in": "r²SCAN+rVV10", "starting_structure": "a measured one from the Crystallography Open Database"}, "values": {"r²SCAN_gap_without_the_coupling_eV": 2.77, "r²SCAN_gap_with_the_coupling_eV": 2.77, "valence_top_at": "zone-boundary point k = (0.5, 0.5, −0.5)", "conduction_bottom_at": "zone-boundary point k = (0.5, 0, 0)", "valence_spin_splitting_meV": 0, "valence_spin_splitting_coefficient_α_eV_Å": 0, "conduction_spin_splitting_meV": 0, "conduction_spin_splitting_coefficient_α_eV_Å": 0}, "ground_state": {"method": "r²SCAN+rVV10", "program": "dft", "energy_above_hull_meV_per_atom": 312, "magnetic_order": "none"}, "notes_on_the_results": {"notes": ["Without the coupling, neither edge is a threefold level that lies clear of the other bands, so no split-off energy is given."]}, "run_times": {"this_property": ["r²SCAN single point, 2 runs (44 atoms): 7 s (24 k-points) and 9 s (84 k-points) on 16 vCPUs (AMD EPYC).", "r²SCAN single point with band energies, 3 runs (44 atoms, 24 k-points): from 11 s (bands at 25 k-points) to 13 s (bands at 57 k-points) on 16 vCPUs (AMD EPYC), summing to 36 s.", "r²SCAN+SOC single point with band energies (44 atoms, 24 k-points, with a search for the band edges over many further k-points): 13 s on 16 vCPUs (AMD EPYC).", "Together these used 17 vCPU-minutes."]}}